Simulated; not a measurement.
{"formula": "Cu6AuGe2", "space_group": "Immm", "property": "optical response and colour of a metal", "method": {"name": "r²SCAN", "program": "dft", "known_error": "In our tests on 21 metals, its reflectance near 633 nm missed the measured one by 4 percentage points in the median, but by 19 to 28 in copper, TiN and AuAl₂, and in an earlier test by 38 in VN."}, "notes": ["The spectrum is that of independent particles, without local fields or spin–orbit coupling. The free electrons' damping isn't calculated, but taken as 0.1 eV. The transitions between bands are smeared by 0.1 eV, and their lifetimes, which would smooth peaks and dips, are left out.", "A reflectance is a flat surface's at normal incidence, and the colour is that of its mirror reflection in daylight. They and ε are means over polarisations. The film is free-standing and has that mean ε, and the sunlight is AM1.5G. The sphere is far smaller than the wavelength, and a value for a range is a mean over photon energy.", "r²SCAN puts the filled d bands of Cu too high, so any transitions from them begin too low, in a true metal by some tenths of an eV.", "The lowest plasmon is taken as the first energy at which ε₁ rises through zero with an ε₂ under 2, or under 5 if that zero is sharp. The strongest peak of energy loss can lie far higher. Over 8 eV ε₁ often grazes zero, so the plasmon can be many eV wide, and another zero could have counted. Its energy hasn't been tested against measurement."], "values": {"unscreened_plasma_energy_of_free_electrons_eV": 5.55, "least_unscreened_plasma_energy_over_polarisations_eV": 5.13, "polarisation_of_plasmon_and_onset": "along a", "lowest_plasmon_eV": 13.47, "interband_onset_eV": null, "reflectance_percent": {"450 nm": 57, "550 nm": 61, "633 nm": 64, "650 nm": 66}, "permittivity_at_633_nm": {"ε1": -9.6, "ε2": 19}, "interband_ε2": {"0.5 eV": 82, "0.75 eV": 67, "1 eV": 42, "1.25 eV": 35, "1.5 eV": 27, "2 eV": 19, "3 eV": 12, "5 eV": 8.1}, "plasmonic_quality_−ε1/ε2_at_633_nm": 0.5, "colour_CIELAB": {"L*": 82, "a*": 0, "b*": 3, "C*": 3}, "sunlight_absorbed_by_an_opaque_piece_percent": 33, "daylight_through_a_10_nm_film_percent": 23, "width_of_hyperbolic_range_eV": 0.0, "absorption_of_a_small_sphere_in_water_um2_per_um3": {"400 to 700 nm": 16, "700 to 1350 nm": 3.9}, "mean_interband_ε2_from_800_to_2500_nm": 50}, "structure": {"cell": {"a": 2.755, "b": 7.054, "c": 12.4}, "sites": [["Cu", "4g", 0, 0.3298, 0], ["Cu", "8l", 0, 0.1751, 0.174], ["Au", "2b", 0, 0.5, 0.5], ["Ge", "4i", 0, 0, 0.3475]], "relaxed_in": "r²SCAN", "starting_structure": "a calculated one from the Alexandria database"}, "ground_state": {"method": "r²SCAN", "program": "dft", "energy_above_hull_meV_per_atom": 116, "magnetic_order": "none"}, "notes_on_the_results": {"notes": ["The free electrons' plasma energy is 5.55 eV (6.1 along a, 5.3 along b and 5.1 along c). The plasmon is given for light polarised along a, where the crystal conducts best. With the transitions between bands, the lowest plasmon lies at 13.47 eV, where that polarisation's ε₁ rises through zero and ε₂, with the free electrons' part, is 1.2.", "For light polarised along a, the ε₂ of the transitions between bands is already over 1 at 0.3 eV, the lowest energy that is looked at, so no onset is given. A clear window, in which it stays under 1 just above the plasmon, is looked for only where the plasmon lies under 5 eV.", "At 633 nm, depending on the polarisation, it reflects 66% along a, 60% along b and 66% along c, a contrast of 6 points.", "The absorption of a small sphere of it in water has no strong, clear peak between 0.5 and 5 eV, but rises to 66 μm² per μm³ by 5 eV. The sphere's plasmon needs ε₁ near −3.5 and a small ε₂.", "From 3.16 eV to 3.31 eV, ε₁ is negative for one polarisation and positive for another. But to count as hyperbolic it has to be larger in size than ε₂ in both, and no such range is 0.05 eV wide. Within that stretch it comes nearest at 3.24 eV, where ε is −6.4 + 9.5i along a, −2.4 + 10i along b and 0.52 + 13i along c."]}, "run_times": {"this_property": ["r²SCAN single point with independent-particle optics (9 atoms, 480 k-points, 240-point k-mesh for the optics, 121 bands, k·p interpolation between the k-points): 1.8 min on 4 vCPUs (Intel Xeon)."]}}